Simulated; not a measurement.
{"formula": "C13H14Cl2SiZr", "space_group": "P-1", "property": "spin–orbit splittings at the band edges", "method": {"name": "r²SCAN with spin–orbit coupling", "program": "dft", "known_error": "In our tests on 11 semiconductors with no atom heavier than tellurium, r²SCAN's split-off energies were typically 5% under the measured ones (in Carrier and Wei, arXiv:cond-mat/0403409), while its gaps are usually too narrow, and its spin splittings have had only one test against measurement (Sakano et al., arXiv:1205.3005)."}, "notes": ["The bands, and so the gap, were made self-consistent with spin–orbit coupling, with no atom moved.", "The crystal has an inversion, which with time reversal keeps every level twofold, so no band's spins are split.", "Coordinates of k are in the reciprocal axes of the conventional cell.", "The remaining notes are on the crystal's structure and ground state.", "In a crystal of molecules, the gap in r²SCAN+rVV10 was typically 35 to 45% narrower than by G₀W₀ in our tests."], "values": {"r²SCAN_gap_without_the_coupling_eV": 2.95, "r²SCAN_gap_with_the_coupling_eV": 2.95, "valence_top_at": "zone-boundary point k = (0.5, 0, 0.5)", "conduction_bottom_at": "Γ", "valence_spin_splitting_meV": 0, "valence_spin_splitting_coefficient_α_eV_Å": 0, "conduction_spin_splitting_meV": 0, "conduction_spin_splitting_coefficient_α_eV_Å": 0}, "structure": {"cell": {"a": 7.395, "b": 8.551, "c": 10.683, "alpha": 86.42, "beta": 81.16, "gamma": 88.75}, "sites": [["Zr", "2i", 0.1664, 0.2373, 0.1608], ["Si", "2i", 0.3507, 0.2157, 0.4268], ["C", "2i", 0.0791, 0.5218, 0.2084], ["C", "2i", 0.086, 0.4331, 0.3246], ["C", "2i", 0.1059, 0.9425, 0.2013], ["C", "2i", 0.1069, 0.0116, 0.3187], ["C", "2i", 0.2572, 0.527, 0.1399], ["C", "2i", 0.2702, 0.3845, 0.3298], ["C", "2i", 0.2831, 0.9534, 0.1324], ["C", "2i", 0.2901, 0.2149, 0.6031], ["C", "2i", 0.2875, 0.0631, 0.3243], ["C", "2i", 0.3744, 0.4403, 0.2123], ["C", "2i", 0.3945, 0.0296, 0.2059], ["C", "2i", 0.4164, 0.7569, 0.5319], ["C", "2i", 0.4792, 0.2956, 0.5977], ["H", "2i", 0.0115, 0.1057, 0.831], ["H", "2i", -0.0115, 0.0255, 0.3907], ["H", "2i", 0.0301, 0.5948, 0.6031], ["H", "2i", 0.042, 0.4275, 0.8239], ["H", "2i", 0.1709, 0.2778, 0.6488], ["H", "2i", 0.2931, 0.0972, 0.6492], ["H", "2i", 0.2963, 0.5838, 0.0469], ["H", "2i", 0.3257, 0.9132, 0.0386], ["H", "2i", 0.3239, 0.6722, 0.5872], ["H", "2i", 0.3411, 0.8663, 0.5184], ["H", "2i", 0.4518, 0.7368, 0.321], ["H", "2i", 0.4606, 0.4227, 0.5937], ["H", "2i", 0.4622, 0.9433, 0.822], ["H", "2i", 0.4802, 0.5789, 0.8159], ["Cl", "2i", 0.16, 0.7661, 0.8569], ["Cl", "2i", 0.2962, 0.2593, 0.9367]], "relaxed_in": "r²SCAN+rVV10", "starting_structure": "a measured one from the Crystallography Open Database"}, "ground_state": {"method": "r²SCAN+rVV10", "program": "dft", "energy_above_hull_meV_per_atom": 156, "magnetic_order": "none"}, "notes_on_the_results": {"notes": ["Without the coupling, neither edge is a threefold level that lies clear of the other bands, so no split-off energy is given."]}, "run_times": {"this_property": ["r²SCAN single point, 2 runs (62 atoms): 6 s (18 k-points) and 13 s (60 k-points) on 16 vCPUs (AMD EPYC).", "r²SCAN single point with band energies, 2 runs (62 atoms, 18 k-points): 16 s (bands at 95 k-points) and 20 s (bands at 14 k-points) on 16 vCPUs.", "r²SCAN+SOC single point with band energies (62 atoms, 18 k-points, with a search for the band edges over many further k-points): 28 s on 16 vCPUs (Intel Xeon).", "Together these used 22 vCPU-minutes."]}}